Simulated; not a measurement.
{"formula": "ScNbRu2", "space_group": "Pmma", "property": "optical response and colour of a metal", "method": {"name": "r²SCAN", "program": "dft", "known_error": "In our tests on 21 metals, its reflectance near 633 nm missed the measured one by 4 percentage points in the median, but by 19 to 28 in copper, TiN and AuAl₂, and in an earlier test by 38 in VN."}, "notes": ["The spectrum is that of independent particles, without local fields or spin–orbit coupling. The free electrons' damping isn't calculated, but taken as 0.1 eV. The transitions between bands are smeared by 0.1 eV, and their lifetimes, which would smooth peaks and dips, are left out.", "A reflectance is a flat surface's at normal incidence, and the colour is that of its mirror reflection in daylight. They and ε are means over polarisations. The film is free-standing and has that mean ε, and the sunlight is AM1.5G. The sphere is far smaller than the wavelength, and a value for a range is a mean over photon energy.", "The lowest plasmon is taken as the first energy at which ε₁ rises through zero with an ε₂ under 2, or under 5 if that zero is sharp. The strongest peak of energy loss can lie far higher. Over 8 eV ε₁ often grazes zero, so the plasmon can be many eV wide, and another zero could have counted. Its energy hasn't been tested against measurement."], "values": {"unscreened_plasma_energy_of_free_electrons_eV": 4.23, "least_unscreened_plasma_energy_over_polarisations_eV": 3.6, "polarisation_of_plasmon_and_onset": "along b", "lowest_plasmon_eV": 11.47, "interband_onset_eV": null, "reflectance_percent": {"450 nm": 56, "550 nm": 57, "633 nm": 58, "650 nm": 58}, "permittivity_at_633_nm": {"ε1": 10, "ε2": 34}, "interband_ε2": {"0.5 eV": 31, "0.75 eV": 33, "1 eV": 29, "1.25 eV": 27, "1.5 eV": 27, "2 eV": 33, "3 eV": 24, "5 eV": 16}, "colour_CIELAB": {"L*": 80, "a*": 0, "b*": 1, "C*": 1}, "sunlight_absorbed_by_an_opaque_piece_percent": 43, "daylight_through_a_10_nm_film_percent": 14, "width_of_hyperbolic_range_eV": 0.0, "absorption_of_a_small_sphere_in_water_um2_per_um3": {"400 to 700 nm": 8.6, "700 to 1350 nm": 3.4}, "mean_interband_ε2_from_800_to_2500_nm": 30}, "structure": {"cell": {"a": 4.524, "b": 3.169, "c": 8.964}, "sites": [["Sc", "2e", 0.25, 0, 0.1223], ["Nb", "2e", 0.25, 0, 0.6289], ["Ru", "2f", 0.25, 0.5, 0.3837], ["Ru", "2f", 0.25, 0.5, 0.8631]], "relaxed_in": "r²SCAN", "starting_structure": "a calculated one from the Alexandria database"}, "ground_state": {"method": "r²SCAN", "program": "dft", "energy_above_hull_meV_per_atom": 25, "magnetic_order": "none"}, "notes_on_the_results": {"notes": ["The free electrons' plasma energy is 4.23 eV (4.4 along a, 4.6 along b and 3.6 along c). The plasmon is given for light polarised along b, where the crystal conducts best. That polarisation's ε₁ first rises through zero at 0.76 eV, but with an ε₂ of 33 that is too damped to count as a plasmon. The lowest zero that is sharp, or has little loss, is the plasmon at 11.47 eV.", "Up to 8 eV, the mean ε₂ of the transitions between bands has local peaks of 36 at 0.6 eV and 34 at 1.9 eV. For light polarised along b, the ε₂ of the transitions between bands is already over 1 at 0.3 eV, the lowest energy that is looked at, so no onset is given. A clear window, in which it stays under 1 just above the plasmon, is looked for only where the plasmon lies under 5 eV.", "The absorption of a small sphere of it in water has no strong, clear peak between 0.5 and 5 eV, but rises to 33 μm² per μm³ by 5 eV. The sphere's plasmon needs ε₁ near −3.5 and a small ε₂.", "From 2.44 eV to 3.21 eV, ε₁ is negative for one polarisation and positive for another, and that is the widest of several such stretches. But to count as hyperbolic it has to be larger in size than ε₂ in both, and no such range is 0.05 eV wide. Within that stretch it comes nearest at 3.00 eV, where ε is −2.1 + 21i along a, 4.8 + 26i along b and 4.4 + 25i along c.", "The remaining notes are on the crystal's structure and ground state.", "The crystal lies 25 meV per atom above another structure of this formula, one from the Materials Project in space group Fm-3m."]}, "run_times": {"this_property": ["r²SCAN single point with independent-particle optics (8 atoms, 448 k-points, 224-point k-mesh for the optics, 137 bands, k·p interpolation between the k-points): 5.0 min on 4 vCPUs (Intel Xeon)."]}}